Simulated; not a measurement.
{"formula": "Hg2SO4", "space_group": "P2/c", "property": "relaxed structure and ground state", "method": {"name": "PBE", "program": "dft", "in_general": "The crystal is relaxed with density functional theory in a plane-wave PAW code, using PBE, a GGA functional, with spin. DFT starts from a learned potential's guess (PET-MAD or PET-OMat) where that lies near the starting structure, and from the starting structure too where the guess goes far. A few collinear magnetic orders are tried wherever a moment survives, and the relaxation keeps the starting symmetry unless such an order lowers it. All this is at 0 K, for perfectly ordered crystals, without zero-point energy, spin–orbit coupling, a Hubbard U or long-range dispersion forces."}, "structure": {"cell": {"a": 6.295, "b": 4.713, "c": 8.743, "beta": 92.36}, "sites": [["Hg", "4g", 0.3115, 0.0765, 0.0316], ["S", "2e", 0, 0.4258, 0.25], ["O", "4g", 0.0077, 0.2302, 0.109], ["O", "4g", 0.1983, 0.4099, 0.7648]], "relaxed_in": "PBE", "starting_structure": "a measured one from the Crystallography Open Database", "before_relaxation": {"space_group": "P2/c", "cell": {"a": 6.277, "b": 4.429, "c": 8.36, "beta": 91.7}, "sites": [["Hg", "4g", 0.3068, 0.0529, 0.0203], ["S", "2e", 0, 0.4326, 0.25], ["O", "4g", 0.0038, 0.228, 0.1058], ["O", "4g", 0.1943, 0.3901, 0.7586]]}}, "values": {"volume_Å3_per_atom": 18.51, "density_g_per_cm3": 6.37, "formation_energy_eV_per_atom": -0.936, "band_gap_eV": 2.22, "least_direct_gap_eV": 2.7, "magnetic_order": "none"}, "measured": ["Measured at 295 K: a = 6.277 Å, b = 4.429 Å, c = 8.360 Å and β = 91.70° (Weil, Acta Crystallographica E, 2014; COD 2239823). The relaxed volume is 11.6% larger. In the measured cell, the relaxed fractional coordinates put every atom within 0.15 Å of its measured place."], "notes_on_the_results": {"notes": ["Relaxed Hg₂SO₄: space group P2/c, 14 atoms in the primitive cell, 18.51 Å³ per atom, 6.37 g/cm³", "Neighbours: Hg has 3 O (1 at 2.18, 1 at 2.73 and 1 at 2.88 Å) and 1 Hg at 2.56 Å [HgO₃, with angles of 71, 77 and 83°; 2 more O at 3.17 to 3.26 Å]. S has 4 O (2 at 1.47 and 2 at 1.54 Å). O1 has 1 S at 1.54 Å and 2 Hg at 2.18 and 2.73 Å. O2 has 1 S at 1.47 Å and 1 Hg at 2.88 Å (S–O–Hg 123°).", "The strongest bonds, judged by their lengths, form chains, and the shortest contact between those is Hg–O at 2.73 Å.", "Formation energy: −0.936 eV per atom, from bcc Hg (space group Im-3m; PBE puts this form 12 meV per atom lower than α-Hg), orthorhombic S₈ (space group Fddd) and O₂ molecules.", "Magnetism: no moments survive from a start with parallel spins.", "Band gap (PBE): 2.22 eV, indirect, from the zone-boundary point k = (0.5, 0.5, 0) to the zone-boundary point k = (0.5, 0, 0). The least direct gap is 2.70 eV, at the zone-boundary point k = (0.5, 0, 0). Here k is in the reciprocal axes of the conventional cell."]}, "run_times": {"this_calculation": ["PBE single point (14 atoms, 48 k-points, spin-polarised): 8 s on 4 vCPUs (AMD EPYC).", "PBE relaxation (14 atoms, 48 k-points, 11 steps): 18 s on 4 vCPUs (AMD EPYC).", "PBE relaxation (14 atoms, 144 k-points, 2 steps): 7 s on 16 vCPUs (AMD EPYC).", "PBE single point with band energies (14 atoms, 36 k-points, bands at 101 k-points): 8 s on 16 vCPUs (AMD EPYC).", "PBE single point with band energies (14 atoms, 36 k-points, bands at 36 k-points): 7 s on 4 vCPUs (AMD EPYC).", "Together these used 6.2 vCPU-minutes."]}}